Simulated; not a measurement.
{"formula": "K2Co2(SO4)3", "space_group": "P2_12_12_1", "property": "effective masses", "method": {"name": "r²SCAN+U without spin–orbit coupling or phonons, as the bare bands' conductivity masses, averaged over each edge's carriers at 300 K", "program": "The DFT code and BoltzTraP2 26.3.1"}, "notes": ["A carrier's mass is the harmonic mean over directions.", "The distance to the next band is the least at one k-point, among the states within 0.1 eV of the edge.", "The moments are held in their order, which a real crystal may have lost at 300 K. Another order, even of nearly the same energy, can halve or double a heavy mass.", "Values are capped at 50 mₑ. A heavier mass is only rough, and the interpolation's noise can make it far too light.", "These masses can depend strongly on the U, and with the same U two codes differed by a quarter in one of our tests. Real carriers in such a crystal may hop as small polarons, which are left out.", "Coordinates of k are in the reciprocal axes of the conventional cell.", "The remaining notes are on the crystal's structure and ground state.", "In our tests on oxides, the gap in r²SCAN with a U missed measured ones by 0.5 eV on average, and was about as often too wide as too narrow.", "r²SCAN+U can choose the wrong magnetic order, or give one to a crystal that really has none.", "With a U, an order of the d orbitals can distort a crystal far more than it really does."], "caution": "Some of these results are doubtful; see the notes after them.", "structure": {"cell": {"a": 9.935, "b": 9.946, "c": 9.95}, "sites": [["K", "4a", 0.0503, 0.0513, 0.0496], ["K", "4a", 0.185, 0.3164, 0.6843], ["Co", "4a", 0.0931, 0.9092, 0.4066], ["Co", "4a", 0.1641, 0.6635, 0.8348], ["S", "4a", 0.0187, 0.221, 0.3777], ["S", "4a", 0.1232, 0.9785, 0.7185], ["S", "4a", 0.2181, 0.3752, 0.0187], ["O", "4a", 0.0011, 0.5809, 0.1703], ["O", "4a", 0.0036, 0.5523, 0.7546], ["O", "4a", 0.0369, 0.8144, 0.2232], ["O", "4a", 0.0573, 0.7445, 0.996], ["O", "4a", 0.0772, 0.3279, 0.0023], ["O", "4a", 0.0979, 0.8345, 0.7392], ["O", "4a", 0.1615, 0.2471, 0.4051], ["O", "4a", 0.1695, 0.0028, 0.5785], ["O", "4a", 0.1903, 0.7275, 0.4633], ["O", "4a", 0.225, 0.0318, 0.8122], ["O", "4a", 0.2407, 0.4999, 0.9407], ["O", "4a", 0.2464, 0.4047, 0.1604]], "relaxed_in": "r²SCAN+U (U = 2.3 eV on Co)", "starting_structure": "a calculated one from the Materials Project"}, "values": {"electron_mass_mₑ": "over 50", "electron_masses_by_direction_mₑ": {"along b": "over 50", "along c": "over 50", "along a": "over 50"}, "electron_density_of_states_mass_mₑ": 18, "effective_density_of_conduction_states_at_300_K_per_cm3": 2e+21, "conduction_bottom_at": "zone-boundary point k = (0, 0, 0.5)", "distance_to_the_next_conduction_band_of_its_spin_eV": 0.0, "hole_mass_mₑ": 47, "hole_masses_by_direction_mₑ": {"along b": 18, "along a": "over 50", "along c": "over 50"}, "hole_density_of_states_mass_mₑ": 14, "effective_density_of_valence_states_at_300_K_per_cm3": 1.3e+21, "valence_top_at": "zone-boundary point k = (0, 0, 0.5)", "distance_to_the_next_valence_band_of_its_spin_eV": 0.0}, "ground_state": {"method": "r²SCAN+U", "program": "dft", "energy_above_hull_meV_per_atom": 0, "magnetic_order": "antiferromagnetic", "kind_of_order_is_decided_in_this_method": false}, "notes_on_the_results": {"notes": ["Electrons, whose edge lies at the zone-boundary point k = (0, 0, 0.5): 71 mₑ along b, 220 along c and over 6900 along a, with a harmonic mean of 160. Their density-of-states mass, with all bands and valleys, is 18.4 mₑ. At the edge's own wavevector, the next band of its spin lies 0.04 eV higher. Among the states within 0.1 eV of the edge, that vertical distance falls to zero.", "Holes, whose edge lies at the zone-boundary point k = (0, 0, 0.5): 17.8 mₑ along b, 230 along a and 330 along c, with a harmonic mean of 47.2. Their density-of-states mass, with all bands and valleys, is 14.0 mₑ. At the edge's own wavevector, the next band of its spin lies 0.08 eV lower. Among the states within 0.1 eV of the edge, that vertical distance falls to zero.", "The remaining notes are on the crystal's structure and ground state.", "The crystal's relaxation began in space group P2_13 with 76 atoms in the primitive cell, and didn't keep that symmetry.", "The magnetic order is undecided, since the lowest states are too close to rank with confidence."], "on_the_method": {"known_error": "We have no test on magnets or on bands as narrow as its electrons' and holes', whose masses depend strongly on the functional and the U, and whose real carriers often hop as small polarons."}}, "run_times": {"this_property": ["r²SCAN+U single point with band energies, 7 runs (76 atoms, 54 k-points, spin-polarised): from 4.5 min (bands at 20 k-points) to 20 min (bands at 160 k-points) on 16 vCPUs, summing to 75 min.", "BoltzTraP2, band interpolation and Boltzmann transport (76 atoms, 24 bands, 53 irreducible k-points): 4 s on 4 vCPUs (Intel Xeon).", "Together these used 20 vCPU-hours."]}}